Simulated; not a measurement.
{"reaction": "SiCl3(hmds) → SiCl3 + hmds", "what": "Loss of hmds from (bis(trimethylsilyl)amino)trichlorosilane as a radical, in the gas", "ligands": {"hmds": "bis(trimethylsilyl)amido"}, "about": "Each species is calculated as one uncharged molecule in vacuum, in its lowest form found, whatever its form in a real solid, liquid or vapour. Molecules are chosen to fill series, and some have never been made.", "series": ["Loss of hmds from MCl3(hmds) as a radical, in the gas", "Loss of X from SiCl3X as a radical, in the gas", "Loss of hmds from Si(hmds)Z3 as a radical, in the gas"], "method": {"program": "The DFT code, in Gaussian basis sets, with all electrons and scalar relativity (X2C).", "structures": "Shapes, conformers and spins were searched with the learned potential OrbMol-v2. The lowest few of each spin were then relaxed in PBE0-D3(BJ), which also gave the harmonic vibrations. That used x2c-TZVPPall on C and H, and the energies' basis on other atoms.", "energies": "Single points on those structures, each with a search for lower electronic states, in x2c-TZVPPall (quadruple zeta from K on) with added diffuse functions, and with no counterpoise correction. Open shells are unrestricted, and so is a singlet where that lowers it. Each species has the spin that is lowest in ωB97M-V, which is the main method. ωB97M(2) is a double hybrid.", "CCSD(T)": "On restricted Hartree–Fock orbitals, in x2c-TZVPPall, plus MP2's change on going to x2c-QZVPPall with added diffuse functions. Hf to Hg instead have cc-pwCVTZ-PP and cc-pwCVQZ-PP, with core potentials. The valence is correlated, with any shells just under it, and the rest is frozen. It isn't extrapolated to a complete basis.", "thermal_terms": "An ideal gas at 1 bar, of rigid rotors with PBE0-D3(BJ)'s unscaled harmonic vibrations. The entropy of modes under about 100 cm⁻¹ is damped by Grimme's formula. Only one conformer counts, so entropies and free energies of floppy molecules are rough. All the methods share these terms, and the spin–orbit shift.", "charges_and_bond_orders": "Intrinsic charges and spin populations come from the DFT code's own form of intrinsic atomic orbitals, and bond orders are Wiberg–Mayer indices in similar orbitals.", "spin_orbit_coupling": "Only degenerate radicals' first-order lowering is counted, from their PBE0 orbitals, or for a free atom from the DFT code's built-in PBE atom."}, "check_against_measurements": "This reaction counts as unchecked, as the check had too few cases like it. On 36 measured main-group bond enthalpies (nearly all to H, halogens or alkyls, and none of them to Ga or In), ωB97M-V is off by a mean of 10 kJ/mol (3.1%), and passes the marks that were set beforehand.", "check_of_the_search": "Of 139 random reactions that were searched again, with 2.5 times the effort and other random starts, 0 of 263 species and 2 of 32 saddles came out over 4 kJ/mol lower. The largest fall in a barrier was 41 kJ/mol (13%). The reaction enthalpies moved by a mean of 0.1 kJ/mol (0.04%). That leaves out 1 whose repeat hadn't ended.", "products_less_reactants": {"enthalpy_at_298_K_kJ_per_mol": {"ωB97M-V": 479.1, "PBE0-D3(BJ)": 451.6, "r²SCAN-D4": 429.9, "ωB97M(2)": 480.4, "CCSD(T)": 476.3}, "agreement": "The 5 values agree on its sign. They span 50 kJ/mol, or 11% of ωB97M-V's.", "its_parts_kJ_per_mol": {"ωB97M-V electronic energy": 491.2, "spin–orbit shift": 0.0, "PBE0-D3(BJ) zero-point energy": -15.1, "heating to 298 K": 3.0}, "PBE0-D3(BJ)_entropy_at_298_K_J_per_mol_K": 225, "ωB97M-V_Gibbs_energy_at_1_bar_kJ_per_mol": {"298 K": 412, "500 K": 366, "700 K": 320}, "D3(BJ)_dispersion's_part_of_PBE0's_value_kJ_per_mol": 37.9}, "the_broken_bond_in_PBE0-D3(BJ)": {"ligand": "hmds", "distances_Å": {"Si–N": 1.688}, "bond_order": 0.92, "relaxed_force_constant_N_per_m": 451, "ligand's_intrinsic_charge_e": -0.3, "ligand's_Bader_charge_e": -0.73, "electronic_energy_to_part_the_unrelaxed_fragments_kJ_per_mol": 491, "their_relaxation_afterwards_kJ_per_mol": {"the rest": -6, "the ligand": -23}}, "ceilings_on_the_rate": {"method": "A rough ceiling, as no path was searched: the equilibrium constant, times the rate at which the two products would rejoin if every collision of hard spheres 5 Å across did so, and at most kT/h. A barrier to rejoining, a change of spin or the need to line up makes the real rate lower, perhaps by powers of ten. It's the forward rate alone, in the high-pressure limit, so a small molecule at a reactor's pressure can be far slower, and a surface far faster. The rates aren't checked against measurements, and an error of 10 kJ/mol changes one 8-fold at 300 °C. The methods share their entropies, whose error can be tenfold too, and isn't in the spread.", "200 °C": {"log10_of_the_rate_per_s": {"ωB97M-V": -31.4, "PBE0-D3(BJ)": -28.4, "r²SCAN-D4": -26.0, "ωB97M(2)": -31.6, "CCSD(T)": -31.1}, "spread_across_methods_in_powers_of_ten": 5.6, "in_ωB97M-V": {"set_by": "the products' parting", "ΔH_kJ_per_mol": 478, "log10_of_the_prefactor_of_exp(−ΔH/RT)_per_s": 21.3}}, "300 °C": {"log10_of_the_rate_per_s": {"ωB97M-V": -22.2, "PBE0-D3(BJ)": -19.7, "r²SCAN-D4": -17.7, "ωB97M(2)": -22.3, "CCSD(T)": -22.0}, "spread_across_methods_in_powers_of_ten": 4.6, "in_ωB97M-V": {"set_by": "the products' parting", "ΔH_kJ_per_mol": 477, "log10_of_the_prefactor_of_exp(−ΔH/RT)_per_s": 21.2}}, "400 °C": {"log10_of_the_rate_per_s": {"ωB97M-V": -15.8, "PBE0-D3(BJ)": -13.6, "r²SCAN-D4": -11.9, "ωB97M(2)": -15.9, "CCSD(T)": -15.5}, "spread_across_methods_in_powers_of_ten": 3.9, "in_ωB97M-V": {"set_by": "the products' parting", "ΔH_kJ_per_mol": 476, "log10_of_the_prefactor_of_exp(−ΔH/RT)_per_s": 21.2}}}, "species": [{"species": "SiCl3(hmds)", "name": "(bis(trimethylsilyl)amino)trichlorosilane", "formula": "C6H18Cl3NSi3", "spin": "singlet", "starts_relaxed": {"by the learned potential": 32, "by DFT, until clearly higher": 1}, "in_PBE0-D3(BJ)": {"bonds_to_the_centre": [{"ligand": "Cl", "count": 3, "distances_Å": {"Si–Cl": 2.043}, "bond_order": 0.87, "relaxed_force_constant_N_per_m": 276, "ligand's_intrinsic_charge_e": -0.31}, {"ligand": "hmds", "count": 1, "distances_Å": {"Si–N": 1.688}, "bond_order": 0.92, "relaxed_force_constant_N_per_m": 451, "ligand's_intrinsic_charge_e": -0.3}], "angles_degrees": {"Cl–Si–Cl": [105, 107], "Cl–Si–N": [112, 113, 114]}, "centre's_charge_e": {"intrinsic": 1.23, "Bader": 3.01}, "dipole_moment_D": 2.88, "highest_filled_level_eV": -7.61, "orbital_gap_eV": 7.19, "zero_point_energy_kJ_per_mol": 620.6, "entropy_at_298_K_J_per_mol_K": 625, "strongest_harmonic_infrared_bands_[cm⁻¹,km/mol]": [[586, 141], [869, 156], [887, 688], [1004, 550], [1278, 146]], "atoms_Å": "Si 0.000 0.000 0.000; Cl -1.766 1.025 0.066; Cl 1.261 1.040 1.230; Cl 0.783 0.250 -1.879; C -2.292 -3.755 0.287; Si -1.096 -2.683 -0.675; C 0.104 -3.699 -1.685; C -2.164 -1.707 -1.860; N -0.161 -1.628 0.417; Si 0.810 -2.337 1.731; C 0.389 -1.530 3.362; C 0.435 -4.155 1.970; C 2.624 -2.218 1.301; H -2.716 -3.207 1.132; H -1.855 -4.679 0.661; H -3.118 -4.023 -0.377; H -0.434 -4.398 -2.330; H 0.796 -4.275 -1.070; H 0.696 -3.038 -2.323; H -1.631 -0.974 -2.464; H -2.599 -2.442 -2.544; H -2.986 -1.203 -1.350; H -0.687 -1.593 3.540; H 0.891 -2.070 4.169; H 0.682 -0.484 3.422; H 1.181 -4.519 2.683; H -0.546 -4.324 2.410; H 0.525 -4.765 1.071; H 2.962 -1.192 1.158; H 3.227 -2.664 2.096; H 2.823 -2.771 0.380"}}, {"species": "SiCl3", "name": "silicon trichloride", "formula": "Cl3Si", "spin": "doublet", "⟨S²⟩_in_ωB97M-V": 0.752, "starts_relaxed": {"by the learned potential": 16, "by DFT, until clearly higher": 3}, "in_PBE0-D3(BJ)": {"bonds_to_the_centre": [{"ligand": "Cl", "count": 3, "distances_Å": {"Si–Cl": 2.043}, "bond_order": 0.97, "relaxed_force_constant_N_per_m": 277, "ligand's_intrinsic_charge_e": -0.28}], "angles_degrees": {"Cl–Si–Cl": [109]}, "centre's_charge_e": {"intrinsic": 0.83, "Bader": 2.2}, "centre's_intrinsic_spin_population": 0.73, "dipole_moment_D": 0.56, "highest_filled_level_eV": -7.11, "orbital_gap_eV": 3.62, "zero_point_energy_kJ_per_mol": 13.2, "entropy_at_298_K_J_per_mol_K": 320, "strongest_harmonic_infrared_bands_[cm⁻¹,km/mol]": [[162, 2], [237, 5], [470, 19], [586, 336]], "atoms_Å": "Si 0.000 0.000 0.000; Cl 1.492 -1.090 -0.872; Cl 0.584 1.951 0.158; Cl -0.384 -0.747 1.862"}}, {"species": "hmds", "name": "bis(trimethylsilyl)aminyl radical", "formula": "C6H18NSi2", "smiles": "C[Si](C)(C)[N][Si](C)(C)C", "spin": "doublet", "⟨S²⟩_in_ωB97M-V": 0.754}], "run_times": ["search over shapes, conformers and spins, with the learned potential OrbMol-v2, 3 runs (4 to 31 atoms): 11 to 398 s each on 4 vCPUs (AMD EPYC, Intel Xeon).", "PBE0-D3(BJ) relaxations and vibrations, in the DFT code (31 atoms): 363 s on 16 vCPUs (AMD EPYC).", "single points in four functionals, with PBE0's charges and bond orders, in the DFT code (31 atoms): 152 s on 16 vCPUs (AMD EPYC).", "PBE0-D3(BJ) relaxations and vibrations, in the DFT code (4 atoms): 69 s on 4 vCPUs (AMD EPYC).", "single points in four functionals, with PBE0's charges and bond orders, in the DFT code (4 atoms): 15 s on 4 vCPUs (AMD EPYC).", "PBE0-D3(BJ) relaxations and vibrations, in the DFT code (27 atoms): 251 s on 8 vCPUs (AMD EPYC).", "single points in four functionals, with PBE0's charges and bond orders, in the DFT code (27 atoms): 218 s on 8 vCPUs (AMD EPYC).", "CCSD(T) in a triple-zeta basis, and MP2 in a quadruple-zeta one, in the DFT code, 2 runs (27 to 31 atoms): 57 to 80 s each on one H200.", "CCSD(T) in a triple-zeta basis, and MP2 in a quadruple-zeta one, in the DFT code (4 atoms): 19 s on 8 vCPUs (AMD EPYC).", "PBE0-D3(BJ) single points of the two unrelaxed fragments, in the DFT code (27 atoms): 19 s on 8 vCPUs (AMD EPYC)."]}